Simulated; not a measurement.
{"formula": "OsBr6Cl", "space_group": "C2/c", "property": "magnetic ground state among collinear orders", "method": {"name": "r²SCAN+rVV10", "program": "dft", "known_error": "On insulators without a U in our tests, it told rightly whether a magnet has a net moment or is an antiferromagnet in 124 of 135, missed measured ordered moments by 0.4 μB on average, and gave an order to 9 of 22 that really have none. Its competing phases and elements may have used any of our builds. Put on one zero, their energies agreed within 0.13 meV per atom in nine of ten, but about one magnetic run in fifty ended in another state."}, "notes": ["The moments are spins alone, and a site's is that within a sphere whose radius is about 0.4 of its atom's shortest bond. That holds only a third to three quarters of a 4d or 5d ion's spin.", "A label such as Br1 counts that element's sites, in the structure's order.", "The values with spin–orbit coupling rest on a further run, with no atom moved and the spins started along c. All the others leave it out.", "Without a U, the gap in r²SCAN+rVV10 of a compound with moments on an open d shell can be several times too narrow.", "The magnetic orders were compared without spin–orbit coupling, which is strong on Os, and can change which is lowest."], "caution": "Some of these results are doubtful; see the notes after them.", "structure": {"cell": {"a": 10.404, "b": 8.432, "c": 11.168, "beta": 79.77}, "sites": [["Os", "4c", 0.25, 0.25, 0], ["Br", "8f", 0.0257, 0.1726, 0.0783], ["Br", "8f", 0.1832, 0.473, 0.5028], ["Br", "8f", 0.2258, 0.2235, 0.7809], ["Cl", "4e", 0, 0.772, 0.25]], "relaxed_in": "r²SCAN+rVV10", "starting_structure": "a calculated one from the Alexandria database"}, "values": {"magnetic_order": "antiferromagnetic", "kind_of_order_is_decided_in_this_method": true, "net_moment_μB_per_formula_unit": 0.0, "site_moments_μB": {"Os": [1.48, -1.48], "Br1": [0.14, -0.14], "Br2": [0.13, -0.13]}, "with_spin_orbit": {"sizes_of_spin_moments_μB": {"Os": 1.39}}, "without_it_on_the_same_k_points": {"sizes_of_spin_moments_μB": {"Os": 1.48}}, "list_of_orders": [{"order": "the ground state's order (spins opposed in all of the Os–Os pairs at 6.74 Å, all at 6.97 Å and none at 7.01 Å)", "energy_meV_per_magnetic_atom": -45}, {"order": "spins opposed in all of the Os–Os pairs at 6.74 Å, half at 6.97 Å and half at 7.01 Å", "energy_meV_per_magnetic_atom": -41}, {"order": "spins opposed in all of the Os–Os pairs at 6.74 Å, none at 6.97 Å and all at 7.01 Å", "energy_meV_per_magnetic_atom": -36}, {"order": "spins opposed in half of the Os–Os pairs at 6.74 Å, half at 6.97 Å and half at 7.01 Å", "energy_meV_per_magnetic_atom": -29}, {"order": "parallel spins", "energy_meV_per_magnetic_atom": 0}]}, "ground_state": {"method": "r²SCAN+rVV10", "program": "dft", "energy_above_hull_meV_per_atom": 91}, "notes_on_the_results": {"notes": ["By their coarse meshes of k-points, the list's energies can be several meV off.", "The crystal's relaxation moved far from the starting structure.", "Spins are opposed in all of the Os–Os pairs at 6.70 Å and in all at 6.92 Å. The spins form alternating (100) layers, 5.1 Å apart. With its spins parallel, the net moment is 3.00 μB per formula unit, which counts the spin outside the spheres too.", "This is the lowest state found from 14 collinear starts. The list's distances and energies, per Os, are from rougher runs with fewer k-points, on the structure relaxed from parallel spins. With the two compared states relaxed and with the full k-points, this state lies 46 meV per Os below parallel spins. The list leaves out further states, from −23 up."]}}